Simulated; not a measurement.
{"formula": "YCuGa4", "space_group": "Cmcm", "property": "optical response and colour of a metal", "method": {"name": "r²SCAN", "program": "dft", "known_error": "In our tests on 21 metals, its reflectance near 633 nm missed the measured one by 4 percentage points in the median, but by 19 to 28 in copper, TiN and AuAl₂, and in an earlier test by 38 in VN."}, "notes": ["The spectrum is that of independent particles, without local fields or spin–orbit coupling. The free electrons' damping isn't calculated, but taken as 0.1 eV. The transitions between bands are smeared by 0.1 eV, and their lifetimes, which would smooth peaks and dips, are left out.", "A reflectance is a flat surface's at normal incidence, and the colour is that of its mirror reflection in daylight. They and ε are means over polarisations. The film is free-standing and has that mean ε, and the sunlight is AM1.5G. The sphere is far smaller than the wavelength, and a value for a range is a mean over photon energy.", "The lowest plasmon is taken as the first energy at which ε₁ rises through zero with an ε₂ under 2, or under 5 if that zero is sharp. The strongest peak of energy loss can lie far higher. Over 8 eV ε₁ often grazes zero, so the plasmon can be many eV wide, and another zero could have counted. Its energy hasn't been tested against measurement."], "structure": {"cell": {"a": 4.064, "b": 15.517, "c": 6.625}, "sites": [["Y", "4c", 0, 0.387, 0.25], ["Cu", "4c", 0, 0.7284, 0.25], ["Ga", "4a", 0, 0, 0], ["Ga", "4c", 0, 0.5732, 0.25], ["Ga", "8f", 0, 0.1818, 0.0525]], "relaxed_in": "r²SCAN", "starting_structure": "a calculated one from the Alexandria database"}, "values": {"unscreened_plasma_energy_of_free_electrons_eV": 4.96, "least_unscreened_plasma_energy_over_polarisations_eV": 4.43, "polarisation_of_plasmon_and_onset": "along a", "lowest_plasmon_eV": 14.2, "interband_onset_eV": null, "reflectance_percent": {"450 nm": 66, "550 nm": 66, "633 nm": 66, "650 nm": 66}, "permittivity_at_633_nm": {"ε1": -9.5, "ε2": 30}, "interband_ε2": {"0.5 eV": 102, "0.75 eV": 82, "1 eV": 59, "1.25 eV": 44, "1.5 eV": 34, "2 eV": 29, "3 eV": 17, "5 eV": 6.1}, "plasmonic_quality_−ε1/ε2_at_633_nm": 0.31, "colour_CIELAB": {"L*": 85, "a*": 0, "b*": 0, "C*": 0}, "sunlight_absorbed_by_an_opaque_piece_percent": 30, "daylight_through_a_10_nm_film_percent": 14, "width_of_hyperbolic_range_eV": 0.0, "absorption_of_a_small_sphere_in_water_um2_per_um3": {"400 to 700 nm": 10, "700 to 1350 nm": 3.3}, "mean_interband_ε2_from_800_to_2500_nm": 62}, "ground_state": {"method": "r²SCAN", "program": "dft", "energy_above_hull_meV_per_atom": 40, "magnetic_order": "none"}, "notes_on_the_results": {"notes": ["The free electrons' plasma energy is 4.96 eV (5.4 along a, 4.4 along b and 5.0 along c). The plasmon is given for light polarised along a, where the crystal conducts best. With the transitions between bands, the lowest plasmon lies at 14.20 eV, where that polarisation's ε₁ rises through zero and ε₂, with the free electrons' part, is 0.25.", "For light polarised along a, the ε₂ of the transitions between bands is already over 1 at 0.3 eV, the lowest energy that is looked at, so no onset is given. A clear window, in which it stays under 1 just above the plasmon, is looked for only where the plasmon lies under 5 eV.", "At 633 nm, depending on the polarisation, it reflects 63% along a, 67% along b and 68% along c, a contrast of 4 points by the unrounded values.", "The absorption of a small sphere of it in water has no strong, clear peak between 0.5 and 5 eV, but rises to 73 μm² per μm³ by 5 eV. The sphere's plasmon needs ε₁ near −3.5 and a small ε₂.", "The remaining notes are on the crystal's structure and ground state.", "The crystal's relaxation began in space group P2_1/m with 12 atoms in the primitive cell, and ended within 0.03 Å of the higher symmetry of space group Cmcm."]}, "run_times": {"this_property": ["r²SCAN single point with independent-particle optics (12 atoms, 330 k-points, 165-point k-mesh for the optics, 156 bands, k·p interpolation between the k-points): 33 s on 16 vCPUs (AMD EPYC)."]}}